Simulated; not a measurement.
{"formula": "BaAu2Zn", "space_group": "R-3m", "property": "relaxed structure and formation energy", "method": {"name": "r²SCAN", "program": "dft", "known_error": "On alloys and other crystals with few anions or none in our tests, it missed measured formation enthalpies by 0.05 eV per atom and volumes by 1.5% on average. Its competing phases and elements may have used any of our builds. Put on one zero, their energies agreed within 0.13 meV per atom in nine of ten, but about one magnetic run in fifty ended in another state."}, "notes": ["A learned potential took the relaxation's first steps, and DFT finished it. No distortion of lower symmetry was looked for, except any that an order of spins or orbitals brings, so the crystal may be unstable against one.", "The values with spin–orbit coupling rest on a further run, with no atom moved. All the others leave it out.", "The hull is built from a list of measured and predicted phases of these elements, in the same method. Most of those were relaxed by a learned potential and then loosely by DFT, which in a few left the potential's cell as it was.", "In our tests the cohesive energies of 22 transition metals missed by 0.4 eV per atom on average, and a compound carries its elements' errors in proportion.", "The states at the Fermi level are averaged over about 0.1 eV.", "The formation energy is relative to bcc Ba, fcc Au and hcp Zn.", "Our list of phases has no other structure of this formula, so none was compared."], "values": {"formation_energy_eV_per_atom": -0.608, "energy_above_hull_meV_per_atom": 46, "cohesive_energy_eV_per_atom": 3.2, "band_gap_eV": 0.0, "states_at_fermi_level_per_eV_per_atom": 0.43, "unenhanced_sommerfeld_coefficient_mJ_per_K2_per_mol_of_atoms": 1.01, "density_g_per_cm3": 9.75, "volume_Å3_per_atom": 25.39, "magnetic_order": "none", "formation_energy_with_spin_orbit_eV_per_atom": -0.611, "band_gap_with_spin_orbit_eV": 0.0, "states_at_fermi_level_with_spin_orbit_per_eV_per_atom": 0.44, "dimensions_of_bonding": 3, "is_polar": false, "nearest_neighbours_Å": {"Au–Zn": 2.71, "Ba–Au": 3.4}, "neighbours": {"Ba": "8 Au (2 at 3.40 and 6 at 3.44 Å) and 6 Zn at 3.85 Å", "Au": "3 Zn at 2.71 Å, 3 Au at 2.91 Å and 4 Ba (1 at 3.40 and 3 at 3.44 Å)", "Zn": "6 Au at 2.71 Å and 6 Ba at 3.85 Å [icosahedron]"}, "lowest_mixture_of_other_formulas": [{"formula": "BaAu2", "space_group": "P6/mmm", "share_of_atoms": 0.5, "formation_energy_eV_per_atom": -0.816, "structure_is_from": "the Materials Project"}, {"formula": "BaAu2Zn3", "space_group": "Cmcm", "share_of_atoms": 0.5, "formation_energy_eV_per_atom": -0.493, "structure_is_from": "our own calculations"}], "energy_above_that_mixture_meV_per_atom": 46}, "structure": {"cell": {"a": 4.578, "c": 16.792}, "sites": [["Ba", "3a", 0, 0, 0], ["Au", "6c", 0, 0, 0.2026], ["Zn", "3b", 0, 0, 0.5]], "relaxed_in": "r²SCAN", "before_relaxation": {"source": "a calculated one from the Alexandria database", "space_group": "R-3m", "cell": {"a": 4.654, "c": 16.77}, "sites": [["Ba", "3a", 0, 0, 0], ["Au", "6c", 0, 0, 0.2036], ["Zn", "3b", 0, 0, 0.5]]}}, "notes_on_the_results": {"notes": ["No lower state came from starting with parallel spins."]}, "run_times": {"relaxation_and_ground_state": ["The learned potential PET-MAD, first guess at the structure, which DFT may not use (4 atoms): 9 s on 4 vCPUs (AMD EPYC).", "r²SCAN single point, 4 runs (4 atoms): from 5 s (108 k-points, spin-polarised) to 8 s (320 k-points, spin-polarised, light settings) on 4 vCPUs (AMD EPYC), summing to 25 s.", "r²SCAN relaxation (4 atoms, 448 k-points, 5 steps): 11 s on 4 vCPUs (AMD EPYC).", "r²SCAN relaxation (4 atoms, 2,646 k-points, 5 steps): 15 s on 16 vCPUs (AMD EPYC).", "r²SCAN single point with band energies (4 atoms, 500 k-points, bands at 208 k-points): 13 s on 4 vCPUs (AMD EPYC).", "r²SCAN single point with density of states (4 atoms, 1,600 k-points): 20 s on 4 vCPUs (AMD EPYC).", "r²SCAN+SOC single point with density of states (4 atoms, 1,600 k-points): 14 s on 16 vCPUs (AMD EPYC).", "Together these used 13 vCPU-minutes."]}}